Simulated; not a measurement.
{"property": "binding energies and charge levels of a defect pair", "host": "zircon, ZrSiO₄", "formula": "ZrSiO4", "space_group": "I4_1/amd", "defect": "P on a site of Si next to Y on a site of Zr", "symbol": "P_Si–Y_Zr", "method": "The defects' values and the gaps are calculated by DFT, and not measured. The main ones are the hybrid HSE06's, with PBE0's and r²SCAN's beside them where those were obtained. The program is the DFT code, a plane-wave PAW code, at 420 eV, with one mean-value k-point in each supercell. In every functional the cell is held at r²SCAN's lattice, and the host's sites and the distances between them are r²SCAN's. At each charge r²SCAN relaxed many starts in the small cell (sites, bonds made or broken, spins and random moves), and the best of those in the main cell. HSE06 then relaxed the best few at the charges that might be stable, with further starts where a carrier might settle on one atom. PBE0, whose gap is wider, relaxed HSE06's lowest states again. Charged cells have Kumagai and Oba's correction (Phys. Rev. B 89, 195205), by our own code, with the static permittivity. Band edges are the perfect crystal's in the same functional, a hybrid's from a coarse mesh plus r²SCAN's change to a fine one, and they aren't shifted to the measured gap. As a check of the size, r²SCAN's lowest structures were relaxed again in the large cell. There is no spin–orbit coupling, dispersion term or vibrational energy. Each run's spin is collinear and fixed. Open shells with no net spin were tried only on dangling bonds in a covalent crystal, or where some moments had turned over by themselves. Holes on separate anions were mostly tried only with parallel spins, so their net spin is undecided.", "known_error": "Against 60 measured levels of pairs, most of them in Si and none a deep one in an oxide, this method's HSE06 missed by 0.09 eV on average and by at most 0.42, so close levels or spins may be in the wrong order, and 14 of the 60 came out metastable or at or beyond a band's edge. Against 18 measured binding energies HSE06 missed by 0.21 eV on average and by at most 0.74, nearly always binding too strongly. Other functionals' values weren't checked against measurements. Levels in wide-gap oxides and nitrides are probably less sure, since they move with the share of exact exchange. The large cell moved about 95% of r²SCAN's levels and bindings by 0.09 eV or less, though it tends to move a layered host's further. Searching 61 defects again, with three times the random moves, found a lower state in HSE06 for 5 of them, by 0.2 to 0.5 eV, and at 7 of 183 stable charges.", "definitions": "The two parts are nearest neighbours of their kinds of site, and an interstitial lies beside its partner or on an atom beside it. A binding energy is the separate parts' energy less the pair's, so it's positive where they attract. At a fixed charge the parts share it in the cheapest way that their counted states allow, which may leave a hole (h⁺) or an electron (e⁻) to the crystal. At a given Fermi level each has its own stable charge, and electrons come and go at that level. A neutral defect is the lowest of its neutral state and its charged ones with their carriers given to the crystal, at the band's edge or self-trapped. Each charge has the lowest sites, shape and spin that were found for it, so a level may join states on unlike sites. Levels are thermodynamic. Stable charges, structures and unlabelled values are HSE06's. A level at or just beyond an edge is of a localised state, and may lie inside the real gap, above all where HSE06's is too narrow. Another functional's values are for the same charges, from its own valence band, and may lie outside its own gap. They're left out where no such state was obtained in it, or its lowest isn't counted. A state isn't counted if a carrier has over 30% of its weight spread on the far half of the atoms, so shallow, hydrogen-like levels are missing, and such a donor or acceptor shows as charged across the gap. Nor is one in which the host breaks down at an extreme charge, by joining its anions with more holes than the parts bring or by further atoms leaving their sites, though most that have a milder charge's shape do count, as do most pairs with v_O at +2. Such states weren't searched in full. A state's energy is its cell's less the perfect cell's, with its electrons exchanged at the valence band's top and no reservoir for its atoms. Its nearest atoms are in Å from its middle. An atom's moment is the spin in its share of the cell, which can be a neighbour's dangling bond's. A small v is a vacancy.", "notes_with_values_in_HSE06_unless_they_name_another_method": ["Some of these results are doubtful; see the notes after them."], "band_gap_eV": {"HSE06": 6.45, "PBE0": 7.23, "r2SCAN": 5.24}, "binding_energies": {"at_fixed_charge": [{"reaction": "P_Si(+1) + Y_Zr(0) → P_Si–Y_Zr(+1)", "binding_eV": {"HSE06": 0.2, "PBE0": 0.2}}, {"reaction": "P_Si(+1) + Y_Zr(-1) → P_Si–Y_Zr(0)", "binding_eV": {"HSE06": 0.45, "PBE0": 0.45, "r2SCAN": 0.44, "r2SCAN_in_the_large_cell": 0.43}}, {"reaction": "P_Si(-1) + Y_Zr(-1) → P_Si–Y_Zr(-2)", "binding_eV": {"HSE06": -0.03, "PBE0": -0.03, "r2SCAN": -0.04, "r2SCAN_in_the_large_cell": -0.02}}], "by_fermi_level_in_HSE06": [{"fermi_level": "the valence band's top", "reaction": "P_Si(+1) + Y_Zr(+1) + e⁻ → P_Si–Y_Zr(+1)", "binding_eV": {"HSE06": 0.16}}, {"fermi_level": "mid-gap", "reaction": "P_Si(+1) + Y_Zr(-1) → P_Si–Y_Zr(0)", "binding_eV": {"HSE06": 0.45}}, {"fermi_level": "the host's own trapped electron's", "reaction": "P_Si(-3) + Y_Zr(-1) → P_Si–Y_Zr(-2) + 2 e⁻", "binding_eV": {"HSE06": -0.32}}], "between_neutral_defects_in_HSE06": {"binding_eV": {"HSE06": 6.12}, "with_their_carriers_in_the_crystal": []}, "further_apart_in_r2SCAN": {"charge": 0, "about": "Some pairings beyond nearest neighbours, on the nearest pair's kinds of site, each relaxed once at its spin, with no search. A negative energy means that it's bound more strongly.", "pairings": [{"sites_apart_Å": 4.68, "energy_above_the_nearest_pair_eV": {"r2SCAN": 0.23}}]}}, "stable_charges_in_HSE06": [1, 0, -2], "charge_transition_levels": [{"transition": "(+1/0)", "above_valence_band_eV": {"HSE06": 0.04, "PBE0": 0.42}, "below_conduction_band_in_HSE06_eV": 6.42}, {"transition": "(0/-2)", "above_valence_band_eV": {"HSE06": 5.85, "PBE0": 6.25, "r2SCAN": 5.03, "r2SCAN_in_the_large_cell": 5.02}, "below_conduction_band_in_HSE06_eV": 0.61}], "levels_of_metastable_charges_between": [{"transition": "(0/-1)", "above_valence_band_eV": {"HSE06": 6.19, "r2SCAN": 5.28}, "below_conduction_band_in_HSE06_eV": 0.26}, {"transition": "(-1/-2)", "above_valence_band_eV": {"HSE06": 5.51, "r2SCAN": 4.79}, "below_conduction_band_in_HSE06_eV": 0.95}], "parts_alone": {"P_Si": {"stable_charges_in_HSE06": [1, -1, -3], "charge_transition_levels": [{"transition": "(+1/-1)", "above_valence_band_eV": {"HSE06": 5.6, "PBE0": 6.0, "r2SCAN": 4.79, "r2SCAN_in_the_large_cell": 4.79}, "below_conduction_band_in_HSE06_eV": 0.85}, {"transition": "(-1/-3)", "above_valence_band_eV": {"HSE06": 6.22, "PBE0": 6.62, "r2SCAN": 5.37, "r2SCAN_in_the_large_cell": 5.39}, "below_conduction_band_in_HSE06_eV": 0.23}], "levels_of_metastable_charges_between": [{"transition": "(+1/0)", "above_valence_band_eV": {"HSE06": 5.96, "PBE0": 6.35, "r2SCAN": 5.07, "r2SCAN_in_the_large_cell": 5.07}, "below_conduction_band_in_HSE06_eV": 0.5}, {"transition": "(0/-1)", "above_valence_band_eV": {"HSE06": 5.25, "PBE0": 5.65, "r2SCAN": 4.52, "r2SCAN_in_the_large_cell": 4.51}, "below_conduction_band_in_HSE06_eV": 1.2}, {"transition": "(-2/-3)", "above_valence_band_eV": {"HSE06": 5.42, "r2SCAN": 4.68}, "below_conduction_band_in_HSE06_eV": 1.04}]}, "Y_Zr": {"stable_charges_in_HSE06": [1, 0, -1], "charge_transition_levels": [{"transition": "(+1/0)", "above_valence_band_eV": {"HSE06": 0.04, "PBE0": 0.41}, "below_conduction_band_in_HSE06_eV": 6.41}, {"transition": "(0/-1)", "above_valence_band_eV": {"HSE06": 0.29, "PBE0": 0.66}, "below_conduction_band_in_HSE06_eV": 6.17}]}}, "states": [{"method": "HSE06", "charge": 2, "stable_for_fermi_levels_eV": null, "net_spin_μB": 2, "structure": "One P lies on a 4-fold site of Si, with 4 O at 1.53 to 1.54 Å. One Y lies on an 8-fold site of Zr, with 8 O at 2.14 to 2.51 Å. Those two atoms are 3.01 Å apart. Its largest moments, in μB, are 0.77 on O and 0.77 on O.", "energy_eV": {"HSE06": 216.551}, "of_which_Kumagai_Oba_correction_eV": 0.451}, {"method": "HSE06", "charge": 1, "stable_for_fermi_levels_eV": [0.0, 0.04], "net_spin_μB": 1, "structure": "One P lies on a 4-fold site of Si, with 4 O at 1.53 to 1.54 Å. One Y lies on an 8-fold site of Zr, with 8 O at 2.21 to 2.50 Å. Those two atoms are 3.01 Å apart. Its largest moments, in μB, are 0.74 on O.", "energy_eV": {"HSE06": 216.373}, "of_which_Kumagai_Oba_correction_eV": 0.109, "nearest_atoms": ["P 0.00 0.02 -1.50", "Y 0.00 -0.02 1.50", "O -1.20 0.02 -0.56", "O 1.20 0.02 -0.56", "O 0.00 -1.16 -2.49", "O 0.00 1.20 -2.49", "O -0.01 -2.19 1.12", "O 2.18 0.04 1.92", "O -2.18 0.05 1.92", "O 0.00 2.22 1.18", "O 0.00 -1.25 3.51", "O 0.00 1.27 3.64"]}, {"method": "HSE06", "charge": 0, "stable_for_fermi_levels_eV": [0.04, 5.85], "net_spin_μB": 0, "structure": "One P lies on a 4-fold site of Si, with 4 O at 1.53 to 1.54 Å. One Y lies on an 8-fold site of Zr, with 8 O at 2.23 to 2.44 Å. Those two atoms are 3.06 Å apart.", "energy_eV": {"HSE06": 216.409}, "of_which_Kumagai_Oba_correction_eV": 0, "nearest_atoms": ["P 0.00 0.00 -1.53", "Y 0.00 0.00 1.53", "O -1.20 0.00 -0.59", "O 1.20 0.00 -0.59", "O 0.00 1.18 -2.52", "O 0.00 -1.18 -2.52", "O 0.00 2.19 1.10", "O 0.00 -2.19 1.10", "O -2.21 0.00 1.85", "O 2.21 0.00 1.85", "O 0.00 1.26 3.51", "O 0.00 -1.26 3.51"], "next_state_found": {"method": "HSE06", "higher_by_eV": {"HSE06": 0.05}, "net_spin_μB": 0, "structure": "One P lies on a 4-fold site of Si, with 4 O at 1.52 to 1.54 Å. One Y lies on an 8-fold site of Zr, with 8 O at 2.21 to 2.38 Å. Those two atoms are 3.71 Å apart."}}, {"method": "HSE06", "charge": -1, "stable_for_fermi_levels_eV": null, "net_spin_μB": 1, "structure": "One P lies on a 4-fold site of Si, with 4 O at 1.53 to 1.54 Å. One Y lies on an 8-fold site of Zr, with 8 O at 2.23 to 2.43 Å. Those two atoms are 3.05 Å apart. Its largest moments, in μB, are 0.71 on Zr.", "energy_eV": {"HSE06": 222.597}, "of_which_Kumagai_Oba_correction_eV": 0.119}, {"method": "HSE06", "charge": -2, "stable_for_fermi_levels_eV": [5.85, 6.45], "net_spin_μB": 0, "structure": "One P lies between the sites, with 3 O at 1.56 to 1.58 Å and 1 Si at 2.30 Å. One Y lies on an 8-fold site of Zr, with 8 O at 2.23 to 2.39 Å. A 4-fold site of Si is empty, 1.13 Å from the P and 3.63 Å from the Y. Those two atoms are 3.66 Å apart.", "energy_eV": {"HSE06": 228.102}, "of_which_Kumagai_Oba_correction_eV": 0.444, "nearest_atoms": ["P -1.15 0.68 -0.17", "Y 2.23 -0.34 0.84", "O -0.01 -0.19 0.45", "O -1.11 0.88 -1.72", "O -2.34 -0.18 0.39", "O -1.07 -1.63 -1.93", "O 2.23 -2.53 1.24", "O 2.19 1.86 1.23", "O 4.43 -0.34 0.45", "Si -1.10 2.78 0.78", "O 2.24 -1.59 -1.17", "O 2.22 0.93 -1.17", "O 3.49 -0.33 2.85", "O 0.98 -0.36 2.87", "O -1.09 1.76 2.13", "O -2.35 3.15 -0.27", "O 0.15 3.11 -0.28", "Zr -1.06 -0.36 2.47", "Zr -1.08 -0.46 -3.55"], "next_state_found": {"method": "HSE06", "higher_by_eV": {"HSE06": 0.12}, "net_spin_μB": 0, "structure": "One Y lies on an 8-fold site of Zr, with 8 O at 2.20 to 2.43 Å. One P lies between the sites, with 3 O at 1.54 to 1.59 Å and 1 Si at 2.36 Å. A 4-fold site of Si is empty, 3.70 Å from the Y and 1.10 Å from the P. Those two atoms are 3.10 Å apart."}}], "search": {"charges_tried": [-6, -5, -4, -3, -2, -1, 0, 1, 2], "r2SCAN_relaxations_in_the_small_cell": 478, "r2SCAN_relaxations_in_the_main_cell": 45, "HSE06_relaxations": 34}, "host_crystal": {"lattice": "relaxed in r²SCAN", "primitive_cell_Å": ["3.3118 3.3118 2.9941", "-3.3118 -3.3118 2.9941", "3.3118 -3.3118 -2.9941"], "atoms_Å": ["Zr 0.0000 -1.6559 0.7485", "Zr 3.3118 -1.6559 2.2456", "Si 3.3118 -1.6559 -0.7485", "Si 0.0000 -1.6559 3.7426", "O 3.3118 -2.8747 -1.8211", "O 0.0000 -0.4371 4.8152", "O 1.2188 -1.6559 2.6700", "O 2.0930 -1.6559 0.3241", "O 0.0000 -3.7489 1.1729", "O 3.3118 0.4371 1.8211", "O -1.2188 -1.6559 2.6700", "O 4.5306 -1.6559 0.3241"], "static_permittivity_in_r2SCAN_xx_yy_zz": [12.6, 12.6, 11.9], "supercells": {"small": {"atoms": 96, "nearest_image_Å": 11.1}, "main": {"atoms": 180, "nearest_image_Å": 13.8, "matrix": [[-3, -2, -2], [2, 0, -1], [0, -1, 2]], "k_point": [0.23, -0.23, -0.25]}, "large": {"atoms": 360, "nearest_image_Å": 16}}}, "notes_on_the_results": {"notes_with_values_in_HSE06_unless_they_name_another_method": ["P_Si(-3) has more electrons than such parts usually hold, near the conduction band, so some may be the host's own.", "In HSE06 the host traps an electron by itself, 0.09 eV from the band's edge, so a further one that a defect holds no more than 0.05 eV deeper isn't counted."]}, "run_times": ["search of many r²SCAN relaxations, four at a time, in the small cell, 12 runs (96 atoms): 592 to 2,286 s each on 16 vCPUs (AMD EPYC, Intel Xeon).", "r²SCAN relaxation, in the main cell, 47 runs: 53 to 529 s each on 8 vCPUs (AMD EPYC, Intel Xeon).", "HSE06 band edges, in the primitive cell (12 atoms): 13 s on 32 vCPUs (AMD EPYC).", "r²SCAN band edges, in the primitive cell, 2 runs (12 atoms): 6 to 14 s each on 32 vCPUs (AMD EPYC).", "HSE06 relaxation, in the main cell, 35 runs: 6 to 38 s each on one H100.", "r²SCAN relaxation, in the large cell, 4 runs: 5 to 8 s each on one H100.", "PBE0 relaxation, in the main cell, 6 runs: 6 to 17 s each on one H100.", "PBE0 band edges, in the primitive cell (12 atoms): 22 s on 32 vCPUs (AMD EPYC)."]}